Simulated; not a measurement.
{"title": "First ligand exchange, on hydroxylated monoclinic HfO₂(001), with 7.6 bridging OH per nm²: InMe₃ binds at O–H and loses Me as CH₄", "sort": "first ligand exchange", "process": "Steps of this sort occur in a precursor's half-cycle of atomic layer deposition. These molecules and this surface are one of many combinations that were calculated for comparison, and need not be a working process.", "equation": "O–H* + InMe₃ → O–InMe₂* + CH₄", "notation": "A star marks what is bound to the surface. Me is methyl.", "surface": "hydroxylated monoclinic HfO₂(001), with 7.6 bridging OH per nm²", "molecules": ["InMe₃, trimethylindium (TMIn)", "CH₄, methane"], "series": [{"series": "on several surfaces: InMe₃ binds at X–H and loses Me as CH₄", "what_changes": "the surface", "here": "hydroxylated monoclinic HfO₂(001), with 7.6 bridging OH per nm²"}, {"series": "on hydroxylated monoclinic HfO₂(001), with 7.6 bridging OH per nm²: MMe₃ binds at O–H and loses Me as CH₄", "what_changes": "the central atom M", "here": "In"}, {"series": "on hydroxylated monoclinic HfO₂(001), with 7.6 bridging OH per nm²: InMe₃ loses one Me after another, the first as it arrives from the gas", "what_changes": "the number of ligands already lost", "here": 0}], "method": {"slab": "The slab was cut from the bulk crystal, with 4 trilayers, of which the lowest is held. Water was split on it, at places that were sought with the learned potential PET-MAD and ranked in r²SCAN+rVV10. Its back has the same ending, which is held too. The cell has r²SCAN+rVV10's own lattice constants. For this record DFT relaxed all but the 36 held atoms of the slab's 120 (Hf₃₂H₁₆O₇₂), in a periodic cell of 10.18 by 10.37 Å at 90° (1.06 nm²) that is 27.5 Å high. Any DFT that went into making the slab beforehand, as for its lattice constants, was done in our DFT code, another plane-wave PAW code.", "dft": "Plane-wave PAW DFT in VASP 6.6.1, with a cutoff of 500 eV, the Γ point alone, Gaussian smearing of 0.01 eV and a dipole correction. Each gas is one molecule in a box, at the same cutoff. The PAW datasets are VASP's C_GW_new, H_GW, Hf_sv_GW, In_d and O_GW_new, whose projectors are applied in real space on slabs. Structures were converged on r²SCAN+rVV10's own forces, to 0.03 eV/Å unless a doubt says otherwise, by our optimiser, in which a learned potential only chooses the next point. Each energy is then a single point from a fresh start, with its total moment held at a whole number. Where a closed shell on a slab had orbitals that polarise easily, or a narrow gap, a start with opposed moments was tried too, and a triplet if that won, if the gap was narrow or, in r²SCAN+rVV10, if one atom had filled and empty levels close together. A molecule with a small gap was tried at other total moments. Other methods began from r²SCAN+rVV10's moments, and on a slab kept an open shell's total. The lowest state is given, and that search can miss a lower one. The values in HSE06-D3(BJ), rev-vdW-DF2 and RPBE are such single points on r²SCAN+rVV10's structures, and not those methods' own minima or saddles. RPBE has no dispersion term, so can put a state that dispersion binds, as it does a large adsorbed molecule, far too high. Short launches in RPBE start each run, seed its spins, and print the charges of r²SCAN+rVV10's orbitals, which they then hold still. Their energies and forces, of which VASP can warn, aren't used.", "search": "Paths were searched with the potential PET-MAD (PET-MAD-S 1.6, learned from r²SCAN without spin), with D3(BJ) added. From 28 choices of reacting atoms it relaxed 224 poses with the bonds half made, tried to climb from 32 of them to saddles, and drove the bonds from 20 other starts, and found 47 paths, repeats included. The choices were of these sorts: at an OH bonded to two Hf, with that group's own hydrogen; at an OH bonded to two Hf, with the proton of a neighbour, an OH bonded to two Hf; at an O atom bonded to two Hf, with the proton of a neighbour, an OH bonded to two Hf; at an OH bonded to two Hf, with that group's own hydrogen, from a start that also touches an OH bonded to two Hf; at an OH bonded to two Hf, with that group's own hydrogen, from a start that also touches an O atom bonded to two Hf. A second learned potential made 189 further searches for saddles and relaxed 200 poses of the adsorbed gas. 9 of the lowest paths were then tried in DFT. The record gives one that runs downhill from the gas if there is one, and otherwise the lowest, preferring those without side reactions. Each saddle has a negative curvature in DFT, and was followed down on both sides. A lower path, or another reaction altogether, may exist. Any barrier between the gas and the path's start wasn't searched for in DFT.", "zero_point_terms": "They are harmonic, from the vibrations of 20 atoms at and around the reacting bonds, with all the others held. Each is for r²SCAN+rVV10's own states, and needn't suit a method whose value is between others. DFT's are from central differences of 0.03 Å, which soften the turning of an X–H, so that a free H₂'s or HF's reads up to about 200i cm⁻¹. "}, "known_errors": ["This sort of step missed our check against measurements. Against 4 measured apparent activation energies, of silanes with silica's OH and of water with Al–CH₃, with zero-point terms added, r²SCAN+rVV10 was off by 0.27 eV on average (31% of their mean size), and too low in 2. On the same structures the error was 0.26 eV (30%) in HSE06-D3(BJ), 0.28 eV (33%) in rev-vdW-DF2, 0.48 eV (56%) in RPBE. Of 5 differences over 0.3 eV between those cases, r²SCAN+rVV10 had the right sign in 3, and was off by 0.45 eV (55%) on average. One reference was measured in supercritical CO₂, and one is our slope through two measured rates. No barrier of a metal precursor, or on a nitride, was checked. As a rough test of energies, one molecule's ligand exchanges in r²SCAN+rVV10 released this share of a whole cycle's measured heat, which includes the film's condensation: 72% for Al₂O₃. These checks, and any counts of repeated searches, are from calculations in our DFT code, another code. On our DFT code's structures for 81 cases, VASP's barriers and energies differed from that code's by a mean 0.016 eV in r²SCAN+rVV10 (1.4% of their mean size), by 0.009 eV or less in HSE06-D3(BJ) and RPBE (under 1%), and by 0.031 eV in rev-vdW-DF2 (3%). In the 38 quickest of 64 cases that were repeated whole, r²SCAN+rVV10's values differed by a median 0.013 eV (1%). But three of those searches ended with another path or site, and had values up to fourfold, or 1.5 eV, apart.", "In 97 random steps of this kind, searched with one potential, a second search with twice the tries found a path more than 0.1 eV lower, or one with no barrier, in 16, where barriers averaged 0.9 eV. Three slower ones hadn't ended, and neither search can find a mechanism that wasn't among its routes.", "In our DFT code, a finer k-mesh moved barriers and reaction energies by under 0.01 eV on average (under 1%), and by 0.17 eV at most.", "Energies are electronic ones, extrapolated to no smearing, with no zero-point, thermal or entropy terms and no spin–orbit coupling. They hold for this slab and coverage, and the slab's size wasn't varied for this case."], "reacting_bonds": {"site_and_mechanism": "at an O atom bonded to two Hf, with the proton of a neighbour, an OH bonded to two Hf", "bonds_to_form": ["H112–C126", "In121–O106"], "bonds_to_break": ["O104–H112", "In121–C126"]}, "outcome": "One saddle was found on the path.", "values": [{"quantity": "barrier", "definition": "The energy of the saddle less that of the path's start.", "eV": {"r²SCAN+rVV10": 0.49, "HSE06-D3(BJ)": 0.59, "rev-vdW-DF2": 0.49, "RPBE": 0.58}, "agreement": "The slab's 3 methods with dispersion span 0.10 eV, or 20% of r²SCAN+rVV10's value.", "zero_point_term_to_add_eV": {"r²SCAN+rVV10": -0.12}}, {"quantity": "saddle's energy from the gas", "definition": "The energy of the saddle less that of the reactants apart. It's negative where the saddle lies below the gas's level.", "eV": {"r²SCAN+rVV10": -0.71, "HSE06-D3(BJ)": -0.69, "rev-vdW-DF2": -0.47, "RPBE": 0.77}, "agreement": "The slab's 3 methods with dispersion agree on the sign, and span 0.24 eV, or 34% of r²SCAN+rVV10's value. RPBE, without dispersion, has the opposite sign to r²SCAN+rVV10.", "zero_point_term_to_add_eV": {"r²SCAN+rVV10": -0.07}}, {"quantity": "reverse barrier", "definition": "The energy of the saddle less that of the path's end.", "eV": {"r²SCAN+rVV10": 1.75, "HSE06-D3(BJ)": 1.73, "rev-vdW-DF2": 1.67, "RPBE": 1.62}, "agreement": "The slab's 3 methods with dispersion span 0.08 eV, or 5% of r²SCAN+rVV10's value.", "zero_point_term_to_add_eV": {"r²SCAN+rVV10": -0.12}}, {"quantity": "largest rise", "definition": "Each method's own largest rise from one state to a later one, between the reactants and the products, among the states that it calculated. In r²SCAN+rVV10 it's from the path's start to the saddle.", "eV": {"r²SCAN+rVV10": 0.49, "HSE06-D3(BJ)": 0.59, "rev-vdW-DF2": 0.49, "RPBE": 0.77}, "agreement": "The slab's 3 methods with dispersion span 0.10 eV, or 20% of r²SCAN+rVV10's value.", "zero_point_term_to_add_eV": {"r²SCAN+rVV10": -0.12}}, {"quantity": "adsorption energy", "definition": "The energy of the path's start less that of the reactants apart. It's negative where the gas binds, before it reacts. Only places near the reacting sites were searched.", "eV": {"r²SCAN+rVV10": -1.2, "HSE06-D3(BJ)": -1.28, "rev-vdW-DF2": -0.96, "RPBE": 0.19}, "agreement": "The slab's 3 methods with dispersion agree on the sign, and span 0.32 eV, or 27% of r²SCAN+rVV10's value. RPBE, without dispersion, has the opposite sign to r²SCAN+rVV10.", "zero_point_term_to_add_eV": {"r²SCAN+rVV10": 0.05}}, {"quantity": "reaction energy", "definition": "The energy of the products apart less that of the reactants apart. It's negative where the step releases energy. The surface after was relaxed from this path's end, and may not be in its lowest form.", "eV": {"r²SCAN+rVV10": -2.2, "HSE06-D3(BJ)": -2.15, "rev-vdW-DF2": -1.93, "RPBE": -1.05}, "agreement": "The slab's 3 methods with dispersion agree on the sign, and span 0.27 eV, or 12% of r²SCAN+rVV10's value. RPBE, without dispersion, has the same sign as r²SCAN+rVV10.", "zero_point_term_to_add_eV": {"r²SCAN+rVV10": 0.04}}, {"quantity": "reaction energy before anything leaves", "definition": "The energy of the path's end less that of the reactants apart.", "eV": {"r²SCAN+rVV10": -2.46, "HSE06-D3(BJ)": -2.43, "rev-vdW-DF2": -2.13, "RPBE": -0.85}, "agreement": "The slab's 3 methods with dispersion agree on the sign, and span 0.33 eV, or 13% of r²SCAN+rVV10's value. RPBE, without dispersion, has the same sign as r²SCAN+rVV10.", "zero_point_term_to_add_eV": {"r²SCAN+rVV10": 0.05}}, {"quantity": "desorption energy of what leaves", "definition": "The energy of the products apart less that of the path's end. It includes the surface's relaxation afterwards, and no barrier to it was searched for.", "eV": {"r²SCAN+rVV10": 0.27, "HSE06-D3(BJ)": 0.27, "rev-vdW-DF2": 0.21, "RPBE": -0.2}, "agreement": "The slab's 3 methods with dispersion agree on the sign, and span 0.06 eV, or 22% of r²SCAN+rVV10's value. RPBE, without dispersion, has the opposite sign to r²SCAN+rVV10.", "zero_point_term_to_add_eV": {"r²SCAN+rVV10": -0.02}}], "rate_constants": {"about": "log₁₀ of rates in s⁻¹ over one saddle at one site, by harmonic transition-state theory. Each takes its method's energies, and r²SCAN+rVV10's quantum vibrations of the atoms that the zero-point terms cover, with those under 50 cm⁻¹ raised to that. The spread is that of the methods with dispersion. It isn't the whole error, since tunnelling, other paths, anharmonic motion and the other atoms' entropy are left out. None is given where a barrier is too low for the theory, or from a molecule that the method binds by under 3kT. They haven't been checked against measurements, and aren't rates of growth or etching.", "tables": [{"of": "From the gas over the saddle. It's for a free site and an ideal gas at 1 Torr, and holds while adsorbed molecules mostly desorb again. None is given where they would mostly fill the site.", "rates": [{"celsius": 300, "log10_per_second": {"r²SCAN+rVV10": null, "HSE06-D3(BJ)": null, "rev-vdW-DF2": 4.3, "RPBE": -6.6}}, {"celsius": 400, "log10_per_second": {"r²SCAN+rVV10": null, "HSE06-D3(BJ)": null, "rev-vdW-DF2": 3.6, "RPBE": -5.6}}]}, {"of": "From the path's start over the saddle. The molecule can desorb instead, so this doesn't rank gases by how readily they react.", "rates": [{"celsius": 100, "log10_per_second": {"r²SCAN+rVV10": 7.9, "HSE06-D3(BJ)": 6.5, "rev-vdW-DF2": 7.8, "RPBE": null}, "spread_in_decades": 1.4}, {"celsius": 200, "log10_per_second": {"r²SCAN+rVV10": 9.0, "HSE06-D3(BJ)": 7.9, "rev-vdW-DF2": 8.9, "RPBE": null}, "spread_in_decades": 1.1}, {"celsius": 300, "log10_per_second": {"r²SCAN+rVV10": 9.7, "HSE06-D3(BJ)": 8.8, "rev-vdW-DF2": 9.7, "RPBE": null}, "spread_in_decades": 0.9}, {"celsius": 400, "log10_per_second": {"r²SCAN+rVV10": 10.2, "HSE06-D3(BJ)": 9.4, "rev-vdW-DF2": 10.2, "RPBE": null}, "spread_in_decades": 0.8}]}, {"of": "Backwards from the path's end over the saddle. The molecule can desorb instead, so this doesn't rank gases by how readily they react.", "rates": [{"celsius": 100, "log10_per_second": {"r²SCAN+rVV10": -10.3, "HSE06-D3(BJ)": -10.1, "rev-vdW-DF2": -9.2, "RPBE": null}, "spread_in_decades": 1.1}, {"celsius": 200, "log10_per_second": {"r²SCAN+rVV10": -5.7, "HSE06-D3(BJ)": -5.6, "rev-vdW-DF2": -4.8, "RPBE": null}, "spread_in_decades": 0.9}, {"celsius": 300, "log10_per_second": {"r²SCAN+rVV10": -2.7, "HSE06-D3(BJ)": -2.6, "rev-vdW-DF2": -2.0, "RPBE": null}, "spread_in_decades": 0.7}, {"celsius": 400, "log10_per_second": {"r²SCAN+rVV10": -0.6, "HSE06-D3(BJ)": -0.5, "rev-vdW-DF2": 0.0, "RPBE": null}, "spread_in_decades": 0.6}]}]}, "notes": ["A separate search over sites and conformers found no product of this equation alone that lies more than 0.05 eV below this path's.", "HSE06-D3(BJ)'s exact exchange is on VASP's coarser grid (PRECFOCK = Fast). "], "states": {"about": "All of these are r²SCAN+rVV10's, unless a key names another method. An atom's number is its place in the cell, and a bonded neighbour is any atom within about 1.3 times the sum of the covalent radii, which at a saddle can be a mere contact. Energies count from the surface before the step, with any arriving gas far away. An imaginary wavenumber is from DFT's curvature along a direction that the optimiser's model gave, so its size is roughly a lower limit. Stiff vibrations are the harmonic ones above 1300 cm⁻¹, of the atoms around the reacting bonds alone. A slab's gap and edges are those of the whole thin slab at its k-points, surface states and underside included, so they aren't the material's own. Where a molecule has no bound empty level, its LUMO is a state of its box. The dipole is the whole cell's, and is positive where its positive end is on top. Bader's charges are from VASP's smooth valence density, in basins that critic2 found, and in tests lay up to 0.23 e from those of our DFT code (about 6% of Si's, and 10% of H's). ", "in_order": [{"state": "the surface before the step", "is": "a minimum", "lengths_Å": {"O104–H112": 0.98}, "stiff_vibrations_per_cm": [3443], "bonded_neighbours_Å": {"O104": "H112 0.98, Hf100 2.15, Hf96 2.18", "O106": "Hf99 1.96, Hf94 2.02", "H112": "O104 0.98"}, "bader_charges_e": {"O104": -1.35, "O106": -1.25, "H112": 0.66}, "gap_eV": {"r²SCAN+rVV10": 4.8, "HSE06-D3(BJ)": 5.93}, "band_edges_from_the_vacuum_eV": {"r²SCAN+rVV10": {"highest_filled": -7.11, "lowest_empty": -2.31}, "HSE06-D3(BJ)": {"highest_filled": -7.85, "lowest_empty": -1.92}}, "dipole_e_Å": -0.01}, {"state": "the arriving gas", "is": "a molecule of InC₃H₉", "lengths_Å": {"In121–C126": 2.17}, "bonded_neighbours_Å": {"In121": "C122 2.17, C126 2.17, C130 2.17", "C126": "H127 1.09, H128 1.09, H129 1.09, In121 2.17"}, "bader_charges_e": {"In121": 1.19, "C126": -0.28}, "homo_lumo_gap_eV": {"r²SCAN+rVV10": 4.72, "HSE06-D3(BJ)": 5.37}}, {"state": "the path's start", "is": "a minimum", "energy_eV": -1.2, "lengths_Å": {"H112–C126": 3.25, "In121–O106": 2.32, "O104–H112": 0.98, "In121–C126": 2.2}, "bonded_neighbours_Å": {"O104": "H112 0.98, Hf100 2.15, Hf96 2.19", "O106": "Hf99 2.01, Hf94 2.09, In121 2.32", "H112": "O104 0.98", "In121": "C122 2.19, C130 2.19, C126 2.20, O106 2.32", "C126": "H128 1.09, H127 1.09, H129 1.10, In121 2.20"}, "bader_charges_e": {"O104": -1.35, "O106": -1.3, "H112": 0.64, "In121": 1.29, "C126": -0.39, "sum over the atoms from the gas": -0.02}, "gap_eV": {"r²SCAN+rVV10": 3.58, "HSE06-D3(BJ)": 4.48}, "dipole_e_Å": -0.08}, {"state": "the saddle", "is": "a saddle", "energy_eV": -0.71, "lengths_Å": {"H112–C126": 1.47, "In121–O106": 2.23, "O104–H112": 1.19, "In121–C126": 2.4}, "angles_deg": {"O104–H112–C126": 166, "In121–C126–H112": 67, "C126–In121–O106": 124}, "imaginary_wavenumber_per_cm": 961, "bonded_neighbours_Å": {"O104": "H112 1.19, Hf96 2.09, Hf100 2.10", "O106": "Hf99 1.99, Hf94 2.06, In121 2.23", "H112": "O104 1.19", "In121": "C130 2.16, C122 2.18, C126 2.40, O106 2.23", "C126": "H127 1.09, H129 1.10, H128 1.10, In121 2.40"}, "bader_charges_e": {"O104": -1.3, "O106": -1.28, "H112": 0.47, "In121": 1.41, "C126": -0.39}, "gap_eV": {"r²SCAN+rVV10": 3.81, "HSE06-D3(BJ)": 4.72}, "dipole_e_Å": 0.04}, {"state": "the path's end", "is": "a minimum", "energy_eV": -2.46, "lengths_Å": {"H112–C126": 1.09, "In121–O106": 2.21, "O104–H112": 3.13, "In121–C126": 4.47}, "bonded_neighbours_Å": {"O104": "Hf96 2.06, Hf100 2.10, In121 2.20", "O106": "Hf99 2.00, Hf94 2.10, In121 2.21", "H112": "C126 1.09", "In121": "C130 2.16, C122 2.20, O104 2.20, O106 2.21, O115 2.54", "C126": "H128 1.09, H127 1.09, H129 1.09, H112 1.09"}, "bader_charges_e": {"O104": -1.32, "O106": -1.29, "H112": -0.07, "In121": 1.49, "C126": 0.05}, "gap_eV": {"r²SCAN+rVV10": 3.9, "HSE06-D3(BJ)": 4.79}, "dipole_e_Å": 0.09, "other_bonds_since_the_reactants": "O104–In121 and O115–In121 formed"}, {"state": "the surface after the step", "is": "a minimum", "lengths_Å": {"In121–O106": 2.21}, "bonded_neighbours_Å": {"O104": "Hf96 2.06, Hf100 2.10, In121 2.20", "O106": "Hf99 2.00, Hf94 2.10, In121 2.21", "In121": "C130 2.16, C122 2.20, O104 2.20, O106 2.21, O115 2.55"}, "bader_charges_e": {"O104": -1.32, "O106": -1.29, "In121": 1.48}, "gap_eV": {"r²SCAN+rVV10": 3.88, "HSE06-D3(BJ)": 4.78}, "band_edges_from_the_vacuum_eV": {"r²SCAN+rVV10": {"highest_filled": -6.1, "lowest_empty": -2.23}, "HSE06-D3(BJ)": {"highest_filled": -6.62, "lowest_empty": -1.85}}, "dipole_e_Å": 0.04, "other_bonds_since_the_reactants": "O104–In121 and O115–In121 formed"}, {"state": "the leaving gas", "is": "a molecule of CH₄", "lengths_Å": {"H112–C126": 1.09}, "bonded_neighbours_Å": {"H112": "C126 1.09", "C126": "H127 1.09, H128 1.09, H112 1.09, H129 1.09"}, "bader_charges_e": {"H112": 0.01, "C126": 0.01}, "homo_lumo_gap_eV": {"r²SCAN+rVV10": 9.68, "HSE06-D3(BJ)": 10.15}}]}, "structures": {"about": "Positions in Å of the reacting groups and the atoms that hold them, with the vacuum along +z. The slab is periodic in its plane, so two bonded atoms may be printed a cell apart. The minima and saddles are r²SCAN+rVV10's.", "the path's start": "Hf94 1.66 7.96 15.52; Hf96 1.67 2.74 15.51; Hf99 3.77 5.38 15.76; Hf100 -1.36 5.40 15.79; O104 0.47 4.38 16.30; O106 2.35 6.41 16.74; H112 1.11 5.05 16.63; O115 2.98 3.78 16.87; In121 2.09 6.48 19.05; C122 0.16 7.50 18.96; H123 -0.22 7.69 19.97; H124 -0.58 6.86 18.46; H125 0.24 8.45 18.43; C126 1.93 4.39 19.70; H127 1.21 3.81 19.12; H128 1.56 4.41 20.73; H129 2.89 3.85 19.74; C130 4.02 7.45 19.45; H131 4.76 7.25 18.66; H132 3.96 8.53 19.59; H133 4.43 7.02 20.36", "the saddle": "Hf94 1.66 7.98 15.52; Hf96 1.62 2.82 15.54; Hf99 3.76 5.39 15.75; Hf100 -1.31 5.37 15.80; O104 0.39 4.28 16.38; O106 2.45 6.52 16.74; H112 0.52 4.16 17.56; O115 2.91 3.92 17.03; In121 1.68 5.77 18.70; C122 -0.02 7.13 18.85; H123 -0.29 7.26 19.90; H124 -0.91 6.73 18.35; H125 0.23 8.11 18.43; C126 0.44 3.73 18.97; H127 -0.60 3.93 19.24; H128 1.01 3.70 19.91; H129 0.53 2.69 18.60; C130 3.54 5.62 19.78; H131 4.38 5.56 19.08; H132 3.70 6.49 20.43; H133 3.56 4.72 20.40", "the path's end": "Hf94 1.67 7.96 15.52; Hf96 1.60 2.83 15.55; Hf99 3.79 5.39 15.73; Hf100 -1.30 5.35 15.82; O104 0.43 4.30 16.41; O106 2.47 6.48 16.77; H112 0.07 1.72 18.15; O115 2.96 3.89 16.99; In121 1.23 5.32 18.19; C122 -0.25 6.89 18.60; H123 -0.21 7.03 19.68; H124 -1.29 6.65 18.35; H125 0.06 7.82 18.12; C126 -0.44 1.25 18.99; H127 -1.35 1.78 19.24; H128 0.25 1.26 19.84; H129 -0.69 0.21 18.76; C130 2.11 4.24 19.84; H131 3.14 4.57 19.97; H132 1.56 4.41 20.77; H133 2.11 3.17 19.62"}, "run_times": ["search for the step's paths with the learned potential PET-MAD and D3(BJ) (133 atoms): 4,376 s on 16 vCPUs (AMD EPYC).", "first guesses at the step's saddles with the learned potential PET-MAD and D3(BJ) (133 atoms): 780 s on 16 vCPUs (AMD EPYC).", "searches for saddles and their ends with a learned potential, and not DFT, 3 runs (133 atoms): 33 to 234 s each on one shared H100.", "turning groups about their bonds, with no energies: 4 s on 4 vCPUs (Intel Xeon).", "relaxations with a learned potential, and not DFT, 2 runs (128 to 133 atoms): 32 to 42 s each on one shared H100.", "checks of the proposed structures with the learned potential PET-MAD and D3(BJ), 2 runs (133 atoms): 65 to 451 s each on 8 vCPUs (AMD EPYC).", "r²SCAN+rVV10 relaxation in VASP, with the learned potential PET-MAD choosing the steps, 10 runs (120 to 133 atoms): 458 to 2,071 s each on 32 vCPUs (AMD EPYC, Intel Xeon).", "r²SCAN+rVV10 single point in VASP, after a rough start in RPBE, 13 runs (120 to 133 atoms): 305 to 588 s each on 32 vCPUs (AMD EPYC, Intel Xeon).", "r²SCAN+rVV10 relaxation of a molecule in VASP, with the learned potential PET-MAD choosing the steps, 3 runs (5 to 13 atoms): 87 to 1,842 s each on 8 vCPUs (AMD EPYC).", "r²SCAN+rVV10 single point of a molecule in VASP, after a rough start in RPBE, 3 runs (5 to 13 atoms): 104 to 201 s each on 8 vCPUs (AMD EPYC).", "r²SCAN+rVV10 search for saddles and their ends in VASP, with the learned potential PET-MAD choosing the steps (133 atoms): 11,804 s on 32 vCPUs (AMD EPYC).", "search for the lowest product with the learned potential PET-MAD and D3(BJ) (133 atoms): 497 s on 16 vCPUs (AMD EPYC).", "rev-vdW-DF2 single point of a molecule in VASP, after a rough start in RPBE, 2 runs (5 to 13 atoms): 30 to 94 s each on 8 vCPUs (AMD EPYC, Intel Xeon).", "RPBE single point of a molecule in VASP, after a rough start in RPBE, 2 runs (5 to 13 atoms): 15 to 39 s each on 8 vCPUs (AMD EPYC).", "HSE06-D3(BJ) single point of a molecule in VASP, after a rough start in RPBE, 2 runs (5 to 13 atoms): 21 to 58 s each on 8 vCPUs (AMD EPYC, Intel Xeon).", "rev-vdW-DF2 single point in VASP, after a rough start in RPBE, 5 runs (120 to 133 atoms): 290 to 456 s each on 16 vCPUs (AMD EPYC).", "RPBE single point in VASP, after a rough start in RPBE, 5 runs (120 to 133 atoms): 204 to 312 s each on 16 vCPUs (AMD EPYC, Intel Xeon).", "HSE06-D3(BJ) single point in VASP, after a rough start in RPBE, 5 runs (120 to 133 atoms): 686 to 3,002 s each on 32 vCPUs (AMD EPYC, Intel Xeon).", "r²SCAN+rVV10 force constants by finite differences in VASP, 5 runs (120 to 133 atoms): 4,843 to 14,538 s each on 32 vCPUs (AMD EPYC).", "r²SCAN+rVV10 force constants by finite differences in VASP, 2 runs (5 to 13 atoms): 474 to 3,836 s each on 8 vCPUs (AMD EPYC, Intel Xeon)."]}